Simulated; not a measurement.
{"series": "Defects on a site of Rh in fcc Rh", "what_changes": "the guest", "about": "These values are gathered from the members' own records, and the series may have further members that aren't given here. A pair of members is compared in the methods that have both. The methods disagree on it if two put it in opposite orders, each by more than any stated margin, and it's otherwise too close to tell if one is within that margin. Signs are counted likewise. A percentage is null where the mean size is within the margin. Agreement between methods doesn't show that they're right.", "quantities": [{"quantity": "the relaxation volume, in Å³", "methods_and_checks": ["Plane-wave PAW DFT, from supercells' stresses, with each method on its own lattice. On about 4×4×4 k-points the main method (PBEsol, or RPBE in Fe, Co and Ni) missed 63 measured volumes of solutes and vacancies in elemental metals by just over 25% of their mean size on average, with every clear sign right, which narrowly fails a mark that was set beforehand. It was worst in iron and for both vacancies that were checked, whose contractions came out about twice the measured ones. No compound was checked. The series' departures from straight lines depend on the k-mesh, and are unsure."], "members": [{"member": "Ag on a site of Rh", "PBEsol": 2.8, "r²SCAN": 3.1, "RPBE": 3.6}, {"member": "Al on a site of Rh", "PBEsol": 0.0, "r²SCAN": -0.2, "RPBE": -0.2}, {"member": "Au on a site of Rh", "PBEsol": 3.4, "r²SCAN": 3.6, "RPBE": 3.9}, {"member": "Be on a site of Rh", "PBEsol": -3.5, "r²SCAN": -3.7, "RPBE": -4.0}, {"member": "Cd on a site of Rh", "PBEsol": 4.5, "r²SCAN": 4.8, "RPBE": 5.4}, {"member": "Co on a site of Rh", "PBEsol": -2.4, "r²SCAN": -1.8, "RPBE": -2.2}, {"member": "Cr on a site of Rh", "PBEsol": -2.0, "r²SCAN": -0.7, "RPBE": -1.5}, {"member": "Cu on a site of Rh", "PBEsol": -1.5, "r²SCAN": -1.5, "RPBE": -1.3}, {"member": "Ga on a site of Rh", "PBEsol": 0.3, "r²SCAN": 0.2, "RPBE": 0.5}, {"member": "Ge on a site of Rh", "PBEsol": 0.4, "r²SCAN": 0.3, "RPBE": 0.5}, {"member": "Hf on a site of Rh", "PBEsol": 5.5, "r²SCAN": 5.7, "RPBE": 6.0}, {"member": "In on a site of Rh", "PBEsol": 5.2, "r²SCAN": 5.4, "RPBE": 5.9}, {"member": "Ir on a site of Rh", "PBEsol": 0.5, "r²SCAN": 0.4, "RPBE": 0.3}, {"member": "Li on a site of Rh", "PBEsol": -1.8, "r²SCAN": -1.9, "RPBE": -1.7}, {"member": "Mg on a site of Rh", "PBEsol": 1.7, "r²SCAN": 1.6, "RPBE": 2.1}, {"member": "Mn on a site of Rh", "PBEsol": -1.4, "r²SCAN": 0.0, "RPBE": -0.7}, {"member": "Mo on a site of Rh", "PBEsol": 1.5, "r²SCAN": 1.5, "RPBE": 1.3}, {"member": "Nb on a site of Rh", "PBEsol": 3.4, "r²SCAN": 3.5, "RPBE": 3.4}, {"member": "Ni on a site of Rh", "PBEsol": -2.5, "r²SCAN": -2.3, "RPBE": -2.5}, {"member": "P on a site of Rh", "PBEsol": -1.7, "r²SCAN": -1.7, "RPBE": -1.9}, {"member": "Pd on a site of Rh", "PBEsol": 1.0, "r²SCAN": 1.1, "RPBE": 1.3}, {"member": "Pt on a site of Rh", "PBEsol": 1.5, "r²SCAN": 1.5, "RPBE": 1.6}, {"member": "Re on a site of Rh", "PBEsol": 0.9, "r²SCAN": 0.8, "RPBE": 0.5}, {"member": "Ru on a site of Rh", "PBEsol": -0.2, "r²SCAN": -0.2, "RPBE": -0.4}, {"member": "S on a site of Rh", "PBEsol": 1.4, "r²SCAN": 2.2, "RPBE": 2.4}, {"member": "Sb on a site of Rh", "PBEsol": 5.4, "r²SCAN": 5.5, "RPBE": 5.8}, {"member": "Sc on a site of Rh", "PBEsol": 3.9, "r²SCAN": 4.2, "RPBE": 4.5}, {"member": "Si on a site of Rh", "PBEsol": -1.5, "r²SCAN": -1.7, "RPBE": -1.9}, {"member": "Sn on a site of Rh", "PBEsol": 5.4, "r²SCAN": 5.4, "RPBE": 5.9}, {"member": "Ta on a site of Rh", "PBEsol": 3.5, "r²SCAN": 3.6, "RPBE": 3.6}, {"member": "Ti on a site of Rh", "PBEsol": 1.0, "r²SCAN": 1.1, "RPBE": 1.2}, {"member": "W on a site of Rh", "PBEsol": 1.9, "r²SCAN": 1.9, "RPBE": 1.7}, {"member": "Y on a site of Rh", "PBEsol": 8.9, "r²SCAN": 9.5, "RPBE": 10.2}, {"member": "Zn on a site of Rh", "PBEsol": -0.2, "r²SCAN": -0.2, "RPBE": 0.2}, {"member": "Zr on a site of Rh", "PBEsol": 5.9, "r²SCAN": 6.3, "RPBE": 6.4}, {"member": "a vacancy of Rh", "PBEsol": -4.8, "r²SCAN": -4.9, "RPBE": -4.9}, {"member": "vanadium on a site of Rh", "PBEsol": -0.9, "r²SCAN": -0.9, "RPBE": -1.0}], "agreement": {"margin": 0.7, "all methods": {"on_each_member's_sign": {"agree": 28, "disagree": 0, "too_close_to_tell": 9}, "on_each_pair's_order": {"agree": 548, "disagree": 0, "too_close_to_tell": 118}}, "r²SCAN against PBEsol": {"on_each_member's_sign": {"agree": 29, "disagree": 0, "too_close_to_tell": 8}, "on_each_pair's_order": {"agree": 554, "disagree": 0, "too_close_to_tell": 112}, "mean_difference": 0.162, "mean_absolute_difference_as_percent_of_the_mean_size": 9.1, "mean_absolute_difference_in_changes_between_members_as_percent_of_their_mean_size": 10.2}, "RPBE against PBEsol": {"on_each_member's_sign": {"agree": 29, "disagree": 0, "too_close_to_tell": 8}, "on_each_pair's_order": {"agree": 557, "disagree": 0, "too_close_to_tell": 109}, "mean_difference": 0.23, "mean_absolute_difference_as_percent_of_the_mean_size": 14.7, "mean_absolute_difference_in_changes_between_members_as_percent_of_their_mean_size": 13.8}}}]}